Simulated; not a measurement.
{"formula": "Zr2TlC", "space_group": "P6_3/mmc", "property": "surface energy and work function", "of": {"face": "(0 0 0 1)", "terminations": ["Zr, with C at 1.23 Å beneath it as cut", "Tl, with Zr at 2.52 Å beneath it as cut"]}, "method": {"name": "r²SCAN on a slab", "program": "dft", "known_error": "In our r²SCAN tests, work functions were 0.2 eV too low on average and up to 0.7 (37 faces of 16 crystals), and five elements' mean surface energies within 21% of measurement; compounds' are untested."}, "notes": ["The surface stress is rough: in our test on one face of a metal, it went from 0.8 to 1.9 N/m with the mesh and the thickness.", "The cut breaks 30.3 Zr–Tl (3.19 Å) bonds per nm², for the two new faces together.", "The slab's two sides differ, so its energy and stress are their means, and any pair of numbers is in the order of the terminations.", "The slab is bare and stoichiometric. A learned potential (PET-OMat) chose its cut and starting positions, from which r²SCAN relaxed it, with its middle held. A reconstruction may have been missed, and no other thickness was tried.", "The values leave out spin–orbit coupling."], "values": {"mean_surface_energy_J_per_m2": 1.68, "work_function_eV": [4.53, 4.39], "mean_tensile_surface_stress_averaged_over_directions_N_per_m": 2.3, "outer_atoms_move_out_from_slab_middle_A": [{"Zr": 0.0}, {"Tl": 0.05}]}, "structure": {"cell": {"a": 3.38, "c": 14.995}, "sites": [["Zr", "4f", "1/3", "2/3", 0.5819], ["Tl", "2c", "1/3", "2/3", 0.25], ["C", "2a", 0, 0, 0]], "relaxed_in": "r²SCAN", "starting_structure": "a calculated one from the Materials Project", "slab": {"atoms": 8, "thickness_A": 15.0, "surface_cell": {"a": 3.38, "b": 3.38, "gamma": 120.0}}}, "ground_state": {"method": "r²SCAN", "program": "dft", "energy_above_hull_meV_per_atom": 0, "magnetic_order": "none"}, "run_times": {"this_property": ["The learned potential PET-OMat, first guess at the structure, which DFT may not use (8 atoms): 9 s on 4 vCPUs (Intel Xeon).", "The learned potential PET-OMat, screening and relaxations of candidate slabs, 3 runs (at most 112 atoms): from 47 s (1 face) to 2.6 min (14 faces) on 16 vCPUs (Intel Xeon), summing to 4.5 min.", "r²SCAN relaxation in a fixed cell, 2 runs (cell with vacuum, 4 steps): 27 s (8 atoms, 121 k-points) and 4.6 min (32 atoms, 33 k-points) on 4 vCPUs.", "r²SCAN relaxation in a fixed cell (32 atoms, 33 k-points, cell with vacuum, 6 steps): 6 s on one H100 GPU.", "r²SCAN single point, 6 runs: from 11 s (8 atoms, 1,280 k-points) to 5.5 min (32 atoms, 64 k-points, cell with vacuum) on 4 vCPUs, summing to 12 min.", "Together these used 2.3 vCPU-hours and 6 s of an H100.", "These runs were for 3 cuts of its faces together."]}}